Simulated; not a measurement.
{"formula": "K3OI", "space_group": "Pm-3m", "property": "effective masses", "method": {"name": "r²SCAN+rVV10 without spin–orbit coupling or phonons, as the bare bands' conductivity masses, averaged over each edge's carriers at 300 K", "program": "The DFT code and BoltzTraP2 26.3.1", "known_error": "In our tests against HSE06 with spin–orbit coupling, r²SCAN's mean masses were 8% off for the electrons of 12 semiconductors and 13% off for the holes of nine, which were mostly too light."}, "notes": ["The distance to the next band is the least at one k-point, among the states within 0.1 eV of the edge.", "The remaining notes are on the crystal's structure and ground state.", "The gap in r²SCAN+rVV10 is typically 20 to 30% too narrow, by our tests."], "caution": "The crystal's structure or ground state is in some doubt; see the notes after the results.", "structure": {"cell": {"a": 5.25}, "sites": [["K", "3c", 0, 0.5, 0.5], ["O", "1b", 0.5, 0.5, 0.5], ["I", "1a", 0, 0, 0]], "relaxed_in": "r²SCAN+rVV10", "starting_structure": "a measured one from the Crystallography Open Database"}, "values": {"electron_mass_mₑ": 0.36, "electron_density_of_states_mass_mₑ": 0.35, "effective_density_of_conduction_states_at_300_K_per_cm3": 5.2e+18, "conduction_bottom_at": "Γ", "distance_to_the_next_conduction_band_eV": 0.71, "hole_mass_mₑ": 2.0, "hole_density_of_states_mass_mₑ": 5.4, "effective_density_of_valence_states_at_300_K_per_cm3": 3.1e+20, "valence_top_at": "Γ", "distance_to_the_next_valence_band_eV": 0.0}, "ground_state": {"method": "r²SCAN+rVV10", "program": "dft", "energy_above_hull_meV_per_atom": 0, "magnetic_order": "none"}, "notes_on_the_results": {"notes": ["Three bands meet at the valence top.", "The remaining notes are on the crystal's structure and ground state.", "Learned potentials relaxed some other structures of this formula and put them higher, and DFT didn't calculate them, so one may still be lower."]}, "run_times": {"this_property": ["r²SCAN+rVV10 single point with band energies, 3 runs (5 atoms, 54 k-points): from 5 s (bands at 17 k-points) to 10 s (bands at 116 k-points) on 4 vCPUs (AMD EPYC), summing to 21 s.", "r²SCAN+rVV10 single point with band energies, 3 runs (5 atoms, 54 k-points): from 5 s (bands at 245 k-points) to 8 s (bands at 320 k-points) on 16 vCPUs (AMD EPYC), summing to 18 s.", "BoltzTraP2, band interpolation and Boltzmann transport (5 atoms, 4 bands, 382 irreducible k-points): 16 s on 4 vCPUs (AMD EPYC).", "Together these used 7.3 vCPU-minutes."]}}